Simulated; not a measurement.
{"material": "amorphous SiO₂/largely crystalline HfO₂ with an oxide layer of 50% Ca and 50% Sn", "family": "dipole layers between amorphous silica and largely crystalline hafnia", "design": {"dopant": "Sn", "codopant": "Ca", "share": 50}, "added_cations_1e14_per_cm2": {"Ca": 3.63, "Sn": 3.63}, "method": "Learned potentials made this structure. NEP89 quenched the two films, and PET-MAD relaxed them, and then, with every mass set to 25 u, melted the middle of the stack at 5000 K, held it at 3200 K for 4.5 ps, cooled it to 1400 K in 9 ps and then to 100 K, and relaxed it. r²SCAN at 500 eV (PAW, Γ point, dipole correction) then relaxed it for up to 12 steps, towards 0.12 eV/Å. Atoms tagged 0 stayed where the potentials put them, and those tagged 2 moved as one body. The undoped stacks' and crystalline oxides' values were calculated beforehand in the DFT code, with the same PAW files. A threshold shift is the vacuum step of a blank, which is the same stack with a layer of HfO₂, less this stack's.", "check_against_measurements": "This method missed its check: for six elements, differences between mean shifts were 0.32 V off, where 0.25 was allowed and predicting no change gives 0.44. That supports a large change's direction, and not its size. The other quantities are unchecked. No measured shift was compared for Ca. No measured shift was compared for Sn.", "limits": "There is no silicon channel, gate metal or fixed charge, and the layer was put at the interface by hand. The potentials have no explicit long-range electrostatics. PET-MAD's energies favour large dipoles more than r²SCAN's do, so it probably exaggerates differences between layers. The slab's free faces can set its gap. The melt's height is fixed by an assumed volume for each oxide, which the added thickness mostly repeats.", "note": "This is one small glass. Its step scatters from glass to glass by 0.6 to 1.2 V, depending on the layer, so only the mean of many is a prediction. A state's shares are as the DFT code divides it among the atoms, and another division would give other shares.", "zero_of_the_shifts": "The blank only adds HfO₂ to HfO₂, which should shift nothing, yet its vacuum step lies 0.26 ± 0.05 V from that of the stack with no layer, for an unknown cause. So the zero of these shifts is unsure by about that much, and those from the blank were mostly more negative than the measured ones.", "threshold_shift_of_all_cells_V": {"mean": -0.522, "standard_error": 0.074, "cells": 123, "mean_from_the_stack_with_no_layer": -0.273}, "r2SCAN": {"vacuum_step_hafnia_less_silica_eV": -0.911, "slab_gap_eV": 3.611, "highest_filled_state_shares": {"Si": 0.0, "O": 0.96, "Hf": 0.04, "Ca": 0.0, "Sn": 0.0}, "lowest_empty_state_shares": {"Si": 0.05, "O": 0.58, "Hf": 0.07, "Ca": 0.02, "Sn": 0.29}, "threshold_shift_V": -1.006, "largest_force_left_eV_per_angstrom": 0.099, "dopants": {"Ca": {"effective_coordination_number": 5.57, "oxygen_bond_angstrom": 2.396, "share_of_its_oxygens_on_Si": 0.43, "share_of_its_oxygens_on_Hf": 0.65}, "Sn": {"effective_coordination_number": 4.91, "oxygen_bond_angstrom": 2.006, "share_of_its_oxygens_on_Si": 0.59, "share_of_its_oxygens_on_Hf": 0.47}}, "Si_O_Si_bridges": 41, "oxygens_on_one_Si": 15, "O_O_bonds": 0}, "structure_from_the_learned_potentials": {"cell_angstrom": [10.5, 10.5, 29.0], "elements": "Si Si O O Si O Si O O O O O Si O O O Si O O O O Si O O Si O O O O O Si O O O O O O Si O O Si O O O Si O O O O O O Si O Si O O O Si O Si Si O Si Si Si Si Si O Si O Si O O O O Hf O Hf O O Hf O O Hf Hf Hf O Hf Hf O Hf O O O O O O O O Hf Hf O O O Hf Hf O Hf O O O O O Hf O O Hf Hf O O O Hf O O O O O Hf O O O Hf Hf O O O O Hf Hf Hf O O O O O Ca O O O O O O Ca O Sn Ca O Sn Sn O Sn O O Ca", "tags": "11101100101010010100111100111001100011101110011100100000011110100000011022212222111112112111122221212221221222112112221111211121112221221121212111111111111111111111", "positions_angstrom": [[10.494, 9.731, 10.284], [8.78, 4.649, 10.19], [9.691, 8.391, 9.774], [8.092, 8.083, 7.857], [0.042, 2.318, 9.115], [4.172, 7.275, 16.579], [3.524, 4.917, 7.882], [3.116, 3.634, 6.938], [10.104, 10.127, 11.911], [4.098, 6.416, 5.391], [6.035, 1.652, 11.773], [0.769, 2.7, 5.962], [9.865, 1.586, 15.81], [2.774, 8.664, 6.361], [2.64, 6.227, 7.524], [7.707, 1.554, 9.759], [5.498, 5.743, 6.023], [10.026, 3.483, 10.193], [1.29, 6.825, 5.435], [4.812, 10.078, 5.955], [4.173, 10.234, 10.873], [3.204, 6.22, 10.515], [9.405, 5.797, 11.118], [1.639, 9.528, 10.187], [6.309, 0.128, 6.149], [5.06, 5.32, 7.529], [5.097, 5.94, 14.355], [3.618, 7.816, 10.08], [3.624, 4.986, 9.522], [6.863, 2.955, 7.592], [2.055, 2.389, 6.918], [5.135, 1.857, 9.399], [0.698, 2.031, 12.398], [10.346, 6.828, 7.776], [1.585, 2.335, 8.476], [8.13, 5.674, 8.87], [0.658, 0.705, 16.358], [7.447, 2.247, 11.21], [3.461, 2.124, 11.547], [6.619, 6.899, 5.967], [9.904, 4.812, 15.286], [10.286, 0.743, 9.556], [6.53, 7.243, 16.063], [3.594, 10.123, 8.39], [2.75, 7.057, 6.13], [7.509, 3.85, 10.859], [3.934, 6.165, 12.03], [4.729, 8.666, 14.406], [6.418, 1.572, 5.39], [9.166, 7.465, 5.535], [8.576, 1.826, 12.249], [3.431, 10.082, 6.784], [10.021, 4.987, 6.024], [7.791, 7.989, 6.25], [2.642, 0.963, 6.42], [6.151, 4.342, 5.416], [6.517, 0.387, 7.734], [9.943, 1.107, 12.695], [10.009, 3.202, 15.659], [3.216, 9.393, 9.795], [4.678, 1.345, 10.89], [9.66, 3.036, 7.945], [3.654, 5.319, 13.543], [9.029, 7.041, 8.696], [10.364, 6.546, 6.165], [6.956, 3.012, 5.959], [6.589, 1.735, 8.619], [8.534, 3.008, 5.563], [9.867, 3.431, 6.37], [10.3, 4.939, 13.754], [5.098, 7.346, 15.2], [7.341, 9.453, 5.696], [5.932, 7.439, 23.604], [8.324, 9.188, 21.597], [3.124, 0.438, 23.552], [5.344, 2.275, 19.032], [5.603, 2.188, 21.793], [9.741, 0.435, 22.082], [5.931, 0.439, 23.604], [3.074, 9.189, 21.595], [3.727, 2.856, 16.229], [8.724, 1.295, 16.932], [2.041, 6.745, 18.329], [2.035, 2.357, 19.685], [8.622, 7.449, 16.51], [7.075, 9.188, 23.182], [6.89, 7.519, 19.837], [8.635, 2.17, 19.308], [4.49, 7.438, 22.078], [7.432, 8.793, 17.655], [0.412, 10.49, 18.278], [2.24, 4.527, 12.655], [3.244, 2.179, 18.115], [5.603, 5.688, 21.792], [3.074, 2.189, 21.595], [0.682, 0.435, 23.608], [3.074, 5.692, 21.595], [4.358, 0.65, 20.019], [8.372, 3.939, 23.556], [7.454, 5.471, 19.684], [1.827, 5.685, 23.182], [5.931, 3.939, 23.606], [0.352, 9.187, 21.794], [0.301, 5.743, 16.341], [7.077, 5.688, 23.183], [1.827, 2.186, 23.182], [9.707, 0.834, 14.31], [7.076, 2.187, 23.183], [0.682, 3.936, 23.61], [3.122, 3.938, 23.551], [9.861, 8.772, 17.868], [4.138, 7.524, 19.783], [8.324, 2.189, 21.598], [3.345, 9.509, 19.387], [9.306, 4.058, 19.966], [3.124, 7.439, 23.554], [9.739, 7.436, 22.083], [4.491, 3.939, 22.078], [4.905, 9.511, 18.115], [8.356, 6.015, 18.037], [6.981, 3.527, 19.298], [3.451, 5.512, 19.152], [0.352, 5.686, 21.796], [6.941, 1.038, 18.967], [1.678, 0.255, 19.852], [1.817, 4.315, 19.578], [0.351, 2.186, 21.797], [2.561, 10.4, 15.715], [4.358, 3.785, 20.002], [9.199, 8.395, 14.885], [0.683, 7.436, 23.607], [1.828, 9.185, 23.182], [9.74, 3.936, 22.083], [1.943, 10.071, 13.77], [8.373, 7.438, 23.557], [8.373, 0.437, 23.555], [2.272, 9.766, 17.684], [8.452, 8.842, 19.479], [4.491, 0.44, 22.079], [5.696, 7.722, 18.156], [5.602, 9.189, 21.792], [9.382, 0.218, 19.849], [8.324, 5.69, 21.598], [3.258, 4.731, 17.023], [5.569, 5.66, 18.506], [6.453, 0.298, 16.808], [1.585, 8.381, 15.663], [2.624, 6.27, 14.393], [8.444, 5.471, 15.531], [5.602, 2.803, 17.026], [1.611, 6.172, 10.537], [4.293, 0.793, 15.929], [0.13, 5.659, 18.891], [0.983, 7.649, 12.638], [0.401, 8.813, 14.076], [6.492, 4.852, 16.43], [3.967, 3.761, 14.174], [2.432, 2.609, 13.133], [0.606, 5.749, 12.177], [9.617, 7.384, 20.059], [2.235, 6.544, 16.344], [0.212, 2.074, 18.73], [2.268, 1.984, 15.006], [3.323, 8.485, 12.734]]}, "structure_after_r2SCAN": {"cell_angstrom": [10.5, 10.5, 29.0], "elements": "Si Si O O Si O Si O O O O O Si O O O Si O O O O Si O O Si O O O O O Si O O O O O O Si O O Si O O O Si O O O O O O Si O Si O O O Si O Si Si O Si Si Si Si Si O Si O Si O O O O Hf O Hf O O Hf O O Hf Hf Hf O Hf Hf O Hf O O O O O O O O Hf Hf O O O Hf Hf O Hf O O O O O Hf O O Hf Hf O O O Hf O O O O O Hf O O O Hf Hf O O O O Hf Hf Hf O O O O O Ca O O O O O O Ca O Sn Ca O Sn Sn O Sn O O Ca", "tags": "11101100101010010100111100111001100011101110011100100000011110100000011022212222111112112111122221212221221222112112221111211121112221221121212111111111111111111111", "positions_angstrom": [[10.478, 9.746, 10.252], [8.751, 4.675, 10.173], [9.682, 8.411, 9.749], [8.092, 8.083, 7.857], [0.043, 2.34, 9.123], [4.121, 7.309, 16.254], [3.524, 4.917, 7.882], [3.116, 3.634, 6.938], [10.02, 10.15, 11.875], [4.098, 6.416, 5.391], [5.931, 1.729, 11.746], [0.769, 2.7, 5.962], [9.785, 1.694, 15.682], [2.774, 8.664, 6.361], [2.64, 6.227, 7.524], [7.678, 1.573, 9.778], [5.498, 5.743, 6.023], [10.003, 3.522, 10.177], [1.29, 6.825, 5.435], [4.812, 10.078, 5.955], [4.178, 10.225, 10.842], [3.178, 6.243, 10.406], [9.379, 5.859, 11.051], [1.626, 9.561, 10.185], [6.309, 0.128, 6.149], [5.06, 5.32, 7.529], [5.059, 5.836, 14.162], [3.602, 7.829, 9.985], [3.616, 4.953, 9.501], [6.863, 2.955, 7.592], [2.055, 2.389, 6.918], [5.116, 1.856, 9.35], [0.587, 2.066, 12.197], [10.346, 6.828, 7.776], [1.585, 2.335, 8.476], [8.13, 5.674, 8.87], [0.534, 0.759, 16.206], [7.351, 2.307, 11.194], [3.332, 2.079, 11.38], [6.619, 6.899, 5.967], [9.856, 4.866, 15.051], [10.261, 0.762, 9.542], [6.5, 7.167, 15.823], [3.594, 10.123, 8.39], [2.75, 7.057, 6.13], [7.465, 3.898, 10.834], [3.926, 6.18, 11.887], [4.888, 8.582, 14.056], [6.418, 1.572, 5.39], [9.166, 7.465, 5.535], [8.457, 1.867, 12.24], [3.431, 10.082, 6.784], [10.021, 4.987, 6.024], [7.791, 7.989, 6.25], [2.642, 0.963, 6.42], [6.151, 4.342, 5.416], [6.517, 0.387, 7.734], [9.85, 1.172, 12.6], [9.945, 3.302, 15.561], [3.201, 9.403, 9.778], [4.62, 1.348, 10.828], [9.66, 3.036, 7.945], [3.625, 5.283, 13.332], [9.029, 7.041, 8.696], [10.364, 6.546, 6.165], [6.956, 3.012, 5.959], [6.589, 1.735, 8.619], [8.534, 3.008, 5.563], [9.867, 3.431, 6.37], [10.368, 4.826, 13.552], [5.12, 7.285, 14.919], [7.341, 9.453, 5.696], [5.82, 7.447, 23.285], [8.212, 9.196, 21.278], [3.012, 0.446, 23.232], [5.25, 2.265, 18.734], [5.491, 2.197, 21.474], [9.629, 0.443, 21.763], [5.819, 0.448, 23.285], [2.963, 9.198, 21.276], [3.638, 2.912, 15.965], [8.588, 1.447, 16.755], [1.976, 6.79, 18.047], [1.935, 2.376, 19.389], [8.58, 7.468, 16.218], [6.964, 9.196, 22.862], [6.804, 7.514, 19.519], [8.522, 2.174, 18.953], [4.378, 7.447, 21.758], [7.337, 8.82, 17.33], [0.326, 10.47, 18.078], [2.23, 4.522, 12.389], [3.124, 2.17, 17.8], [5.491, 5.696, 21.473], [2.962, 2.198, 21.276], [0.57, 0.444, 23.288], [2.962, 5.7, 21.276], [4.259, 0.654, 19.703], [8.26, 3.948, 23.237], [7.374, 5.464, 19.367], [1.716, 5.694, 22.863], [5.819, 3.948, 23.287], [0.24, 9.196, 21.475], [0.193, 5.899, 16.056], [6.965, 5.696, 22.864], [1.715, 2.195, 22.863], [9.643, 0.921, 14.206], [6.964, 2.196, 22.864], [0.57, 3.945, 23.291], [3.011, 3.947, 23.231], [9.766, 8.775, 17.569], [4.062, 7.528, 19.484], [8.212, 2.198, 21.279], [3.263, 9.501, 19.09], [9.193, 4.078, 19.637], [3.012, 7.447, 23.234], [9.628, 7.444, 21.764], [4.379, 3.948, 21.759], [4.806, 9.51, 17.802], [8.272, 6.001, 17.714], [6.884, 3.525, 18.94], [3.374, 5.529, 18.862], [0.24, 5.695, 21.476], [6.822, 1.014, 18.679], [1.605, 0.263, 19.601], [1.729, 4.33, 19.257], [0.239, 2.195, 21.478], [2.406, 10.498, 15.505], [4.255, 3.784, 19.683], [9.125, 8.468, 14.613], [0.572, 7.445, 23.288], [1.716, 9.194, 22.862], [9.628, 3.944, 21.764], [1.865, 10.201, 13.532], [8.261, 7.447, 23.238], [8.261, 0.445, 23.236], [2.156, 9.74, 17.421], [8.33, 8.854, 19.169], [4.379, 0.448, 21.76], [5.616, 7.726, 17.842], [5.49, 9.198, 21.472], [9.27, 0.221, 19.55], [8.212, 5.699, 21.278], [3.158, 4.77, 16.738], [5.481, 5.661, 18.2], [6.308, 0.303, 16.477], [1.587, 8.449, 15.307], [2.568, 6.248, 14.136], [8.39, 5.516, 15.166], [5.51, 2.776, 16.726], [1.586, 6.222, 10.374], [4.172, 0.809, 15.574], [0.05, 5.688, 18.609], [0.922, 7.7, 12.448], [0.304, 8.939, 13.795], [6.508, 4.805, 16.182], [3.906, 3.714, 13.925], [2.313, 2.621, 12.945], [0.619, 5.791, 12.034], [9.509, 7.399, 19.739], [2.175, 6.618, 16.067], [0.122, 2.07, 18.472], [2.08, 2.088, 14.835], [3.256, 8.469, 12.646]]}, "run_times": ["melt and quench of 2 cells with the learned potential PET-MAD, 64 runs (164 atoms): 2,916 to 5,098 s each on 4 vCPUs (AMD EPYC, Intel Xeon).", "r²SCAN relaxation, 128 runs (164 atoms): 119 to 1,020 s each on 16 vCPUs (AMD EPYC, Intel Xeon).", "HSE06 single point, 2 runs (164 atoms): 821 to 843 s each on 16 vCPUs (Intel Xeon)."]}